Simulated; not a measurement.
{"formula": "RaCuO2", "space_group": "Cmcm", "property": "a calculation that gave no result", "of": {"calculation": "magnetocrystalline anisotropy", "settings": {"functional": "r2SCAN", "self-consistent": false}}, "method": {"name": "magnetocrystalline anisotropy, for the crystal as relaxed in r²SCAN+U (U = 3 eV on Cu)", "program": "dft"}, "notes": ["The remaining notes are on the crystal's structure and ground state.", "Nearly all the compounds of Ra from which the hull is built are copies of like elements' compounds, so a missing competing phase is likelier than usual.", "In our tests on ten oxides and oxychlorides of divalent Cu, the gap in r²SCAN with a U missed measured ones by 0.4 eV on average, and was from 1.0 too narrow to 0.4 too wide.", "r²SCAN+U can choose the wrong magnetic order, or give one to a crystal that really has none."], "structure": {"cell": {"a": 4.132, "b": 16.823, "c": 4.069}, "sites": [["Ra", "4c", 0, 0.1629, 0.25], ["Cu", "4c", 0, 0.4398, 0.25], ["O", "4c", 0, 0.3267, 0.25], ["O", "4c", 0, 0.5516, 0.25]], "relaxed_in": "r²SCAN+U (U = 3 eV on Cu)", "starting_structure": "a guess, made by putting other elements into another crystal's structure, with its cell estimated from like compounds, by learned potentials and a fit to DFT's volumes"}, "ground_state": {"method": "r²SCAN+U", "program": "dft", "energy_above_hull_meV_per_atom": 0, "magnetic_order": "antiferromagnetic"}, "notes_on_the_results": {"notes": ["The anisotropy is not settled, since second variation couldn't be solved, and self-consistent runs alone aren't made for an order of so low a symmetry. The finest k-mesh has 36 points, with a smearing of 0.05 eV."]}, "run_times": {"this_calculation": ["r²SCAN single point with force-theorem magnetic anisotropy, stopped by an error (16 atoms, 36 k-points, spin-polarised): 45 s on 16 vCPUs (Intel Xeon).", "r²SCAN single point (16 atoms, 36 k-points, spin-polarised): 73 s on 4 vCPUs (Intel Xeon).", "pymatgen, Ewald sums of magnetic dipoles: 1 s on 4 vCPUs (Intel Xeon).", "Together these used 17 vCPU-minutes."]}}